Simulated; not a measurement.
{"formula": "NH4Sm(C2O4)(SO4)·H2O", "space_group": "P2_1/c", "property": "electric field gradients and quadrupole couplings", "method": {"name": "r²SCAN+rVV10", "program": "our DFT code", "known_error": "In our tests on 74 crystals, 83 quadrupole couplings of various elements lay typically 10% from the measured ones, and within 25% four times in five, though small ones can be far off."}, "notes": ["The gradients are for atoms at rest. Vzz is the tensor's principal value of largest size. A coupling is the size of eQVzz/h, for the isotope's tabulated quadrupole moment Q (Stone, IAEA, INDC(NDS)-0833, 2021). A site's number counts its element's sites in the structure's order.", "Our tests had no ²H, and no ¹⁴N in a molecule. Where water or a CH₃, NH₃ or NH₄ group turns, a measured coupling is an average, and can be far smaller.", "Any hyperfine field from the 4f moments of Sm is left out.", "The remaining notes are on the crystal's structure and ground state.", "Sm is calculated as trivalent, with its 4f electrons held in the core, so their moment and levels are left out. Its PAW file is pslibrary's, regenerated with an added f projector that was set by agreement with VASP.", "Sm's empty 4f level may really lie below the conduction band, and narrow the gap.", "The gap in r²SCAN+rVV10 is usually too narrow, unless a real 4f level lies inside it."], "caution": "Some of these results are doubtful; see the notes after them.", "structure": {"cell": {"a": 6.602, "b": 8.639, "c": 14.654, "beta": 112.88}, "sites": [["N", "4e", 0.038, 0.1511, 0.3054], ["H", "4e", 0.0337, 0.5915, 0.2592], ["H", "4e", 0.1497, 0.0801, 0.3565], ["H", "4e", 0.0364, 0.0323, 0.9208], ["H", "4e", 0.0825, 0.6823, 0.1691], ["H", "4e", 0.1152, 0.2455, 0.291], ["H", "4e", 0.2708, 0.0286, 0.9195], ["Sm", "4e", 0.3297, 0.2442, 0.5861], ["C", "4e", 0.3649, 0.5331, 0.7322], ["C", "4e", 0.4158, 0.0387, 0.7811], ["S", "4e", 0.2667, 0.6671, 0.0276], ["O", "4e", 0.0567, 0.7398, 0.9636], ["O", "4e", 0.1788, 0.084, 0.9476], ["O", "4e", 0.2171, 0.0489, 0.1704], ["O", "4e", 0.2549, 0.0014, 0.5043], ["O", "4e", 0.2704, 0.129, 0.727], ["O", "4e", 0.3071, 0.6893, 0.1328], ["O", "4e", 0.3494, 0.6072, 0.8024], ["O", "4e", 0.3978, 0.5503, 0.3457], ["O", "4e", 0.4475, 0.7394, 1.0072]], "relaxed_in": "r²SCAN+rVV10", "starting_structure": "a calculated one from the Materials Project"}, "values": {"sites": {"N": {"Vzz_1e21_V_per_m2": -0.81, "asymmetry": 0.43, "Vzz_axis": "towards a neighbouring H", "isotope": "14N", "quadrupole_coupling_size_MHz": 0.401, "highest_NQR_line_MHz": 0.344}, "H1": {"Vzz_1e21_V_per_m2": 3.34, "asymmetry": 0.02, "isotope": "2H", "quadrupole_coupling_size_MHz": 0.231, "highest_NQR_line_MHz": 0.174}, "H2": {"Vzz_1e21_V_per_m2": 3.05, "asymmetry": 0.02, "isotope": "2H", "quadrupole_coupling_size_MHz": 0.211, "highest_NQR_line_MHz": 0.159}, "H3": {"Vzz_1e21_V_per_m2": 3.72, "asymmetry": 0.12, "isotope": "2H", "quadrupole_coupling_size_MHz": 0.257, "highest_NQR_line_MHz": 0.2}, "H4": {"Vzz_1e21_V_per_m2": 2.52, "asymmetry": 0.02, "isotope": "2H", "quadrupole_coupling_size_MHz": 0.174, "highest_NQR_line_MHz": 0.132}, "H5": {"Vzz_1e21_V_per_m2": 2.99, "asymmetry": 0.01, "isotope": "2H", "quadrupole_coupling_size_MHz": 0.207, "highest_NQR_line_MHz": 0.156}, "H6": {"Vzz_1e21_V_per_m2": 3.4, "asymmetry": 0.13, "isotope": "2H", "quadrupole_coupling_size_MHz": 0.235, "highest_NQR_line_MHz": 0.184}, "Sm": {"Vzz_1e21_V_per_m2": null}, "C1": {"Vzz_1e21_V_per_m2": 3.94, "asymmetry": 0.27}, "C2": {"Vzz_1e21_V_per_m2": 4.07, "asymmetry": 0.34}, "S": {"Vzz_1e21_V_per_m2": -1.11, "asymmetry": 0.86, "isotope": "33S", "quadrupole_coupling_size_MHz": 1.86, "highest_NQR_line_MHz": 1.04}, "O1": {"Vzz_1e21_V_per_m2": 13.8, "asymmetry": 0.06, "isotope": "17O", "quadrupole_coupling_size_MHz": 8.52, "highest_NQR_line_MHz": 2.55}, "O2": {"Vzz_1e21_V_per_m2": -13.5, "asymmetry": 0.74, "isotope": "17O", "quadrupole_coupling_size_MHz": 8.37, "highest_NQR_line_MHz": 2.31}, "O3": {"Vzz_1e21_V_per_m2": -12.4, "asymmetry": 0.56, "isotope": "17O", "quadrupole_coupling_size_MHz": 7.69, "highest_NQR_line_MHz": 2.19}, "O4": {"Vzz_1e21_V_per_m2": 13.8, "asymmetry": 0.14, "isotope": "17O", "quadrupole_coupling_size_MHz": 8.57, "highest_NQR_line_MHz": 2.56}, "O5": {"Vzz_1e21_V_per_m2": -11.7, "asymmetry": 0.53, "isotope": "17O", "quadrupole_coupling_size_MHz": 7.26, "highest_NQR_line_MHz": 2.08}, "O6": {"Vzz_1e21_V_per_m2": 13.1, "asymmetry": 0.05, "isotope": "17O", "quadrupole_coupling_size_MHz": 8.14, "highest_NQR_line_MHz": 2.44}, "O7": {"Vzz_1e21_V_per_m2": -12.1, "asymmetry": 0.5, "isotope": "17O", "quadrupole_coupling_size_MHz": 7.51, "highest_NQR_line_MHz": 2.16}, "O8": {"Vzz_1e21_V_per_m2": -11.6, "asymmetry": 0.63, "isotope": "17O", "quadrupole_coupling_size_MHz": 7.21, "highest_NQR_line_MHz": 2.03}, "O9": {"Vzz_1e21_V_per_m2": 13.9, "asymmetry": 0.03, "isotope": "17O", "quadrupole_coupling_size_MHz": 8.62, "highest_NQR_line_MHz": 2.59}}}, "ground_state": {"method": "r²SCAN+rVV10", "program": "our DFT code", "energy_above_hull_meV_per_atom": 13, "magnetic_order_without_4f_moments": "none"}, "notes_on_the_results": {"notes": ["In 10²¹ V/m², Vzz comes out as +6.79 (asymmetry 0.93) at Sm. That isn't given as a value, since the 4f electrons are frozen as a round shell, which leaves out their own gradient.", "By Löwdin's projections, N's p orbital along the axis of Vzz holds 1.42 electrons, and the two across it 1.40 each on average. These counts move charge from anions to cations, so they compare only between sites with like neighbours, and to about 0.03 electron. In our tests an imbalance of under 0.2 electron followed the gradient poorly.", "Where the asymmetry is near 1, Vzz's sign and axis say little."]}, "run_times": {"this_property": ["Our DFT code, r²SCAN+rVV10 single point with electric field gradients (80 atoms, 48 k-points): 33 s on 16 vCPUs (AMD EPYC).", "Our DFT code, r²SCAN+rVV10 single point (80 atoms, 48 k-points): 53 s on 16 vCPUs (AMD EPYC).", "Together these used 23 vCPU-minutes."]}}